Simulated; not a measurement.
{"formula": "NaLiFeCl5", "space_group": "C2/c", "property": "relaxed structure and formation energy", "method": {"name": "r²SCAN+U+rVV10 (U = 2.5 eV on Fe)", "program": "dft", "known_error": "On oxides and halides with a U in our tests, it missed measured formation enthalpies by 0.03 eV per atom and volumes by 2% on average. Its competing phases and elements may have used any of our builds. Put on one zero, their energies agreed within 0.13 meV per atom in nine of ten, but about one magnetic run in fifty ended in another state."}, "notes": ["A learned potential took the relaxation's first steps, and DFT finished it. No distortion of lower symmetry was looked for, except any that an order of spins or orbitals brings, so the crystal may be unstable against one.", "The hull is built from a list of measured and predicted phases of these elements, in the same method. Most of those were relaxed by a learned potential and then loosely by DFT, which in a few left the potential's cell as it was.", "The energies of the metals with a U, and of O₂, F₂ and Cl₂, each have a shift that is fitted to measured formation enthalpies.", "A label such as Cl1 counts that element's sites, in the structure's order.", "The formation energy is relative to bcc Na, bcc Li, Fe's fitted energy and Cl₂'s fitted energy.", "Our list of phases has no other structure of this formula, so none was compared.", "Its gap is called direct or indirect in the zone of the magnetic cell, which is twice as large as the crystal's primitive cell and folds its bands.", "In our tests on five chlorides and bromides, the gap in r²SCAN with a U was up to 1.5 eV too narrow.", "r²SCAN+U+rVV10 can choose the wrong magnetic order, or give one to a crystal that really has none."], "values": {"formation_energy_eV_per_atom": -1.504, "energy_above_hull_meV_per_atom": 63, "band_gap_eV": 1.99, "gap_is_direct": true, "least_direct_gap_eV": 1.99, "density_g_per_cm3": 2.29, "volume_Å3_per_atom": 23.88, "magnetic_order": "antiferromagnetic", "kind_of_order_is_decided_in_this_method": true, "net_moment_μB_per_formula_unit": 0.0, "dimensions_of_bonding": 3, "is_polar": false, "nearest_neighbours_Å": {"Fe–Cl": 2.21, "Li–Cl": 2.32, "Na–Cl": 2.65}, "neighbours": {"Na": "7 Cl (1 at 2.65 and 6 at 3.01 to 3.25 Å) [2 more Cl at 3.77 Å]", "Li": "6 Cl (2 at 2.32, 2 at 2.71 and 2 at 2.78 Å, the nearest two 180° apart) [LiCl₆ octahedron, uneven bonds, angles 80 to 100°]", "Fe": "4 Cl at 2.21 Å [FeCl₄ tetrahedron]", "Cl1": "2 Li at 2.32 Å (137° apart) and 1 Na at 2.65 Å", "Cl2": "1 Fe at 2.21 Å, 1 Li at 2.71 Å and 2 Na at 3.01 and 3.25 Å", "Cl3": "1 Fe at 2.21 Å, 1 Li at 2.78 Å and 1 Na at 3.04 Å"}, "shortest_distances_of_other_pairs_Å": {"Na–Fe": 3.77}, "lowest_mixture_of_other_formulas": [{"formula": "FeCl3", "space_group": "R-3", "share_of_atoms": 0.5, "formation_energy_eV_per_atom": -1.054, "structure_is_from": "the Materials Project"}, {"formula": "LiCl", "space_group": "Fm-3m", "share_of_atoms": 0.25, "formation_energy_eV_per_atom": -2.07, "structure_is_from": "the Materials Project"}, {"formula": "NaCl", "space_group": "Fm-3m", "share_of_atoms": 0.25, "formation_energy_eV_per_atom": -2.091, "structure_is_from": "the Materials Project"}], "energy_above_that_mixture_meV_per_atom": 63}, "structure": {"cell": {"a": 8.72, "b": 10.902, "c": 8.633, "beta": 111.41}, "sites": [["Na", "4e", 0, 0.3204, 0.25], ["Li", "4a", 0, 0, 0], ["Fe", "4e", 0, 0.6662, 0.25], ["Cl", "4e", 0, 0.0772, 0.25], ["Cl", "8f", 0.1332, 0.2192, 0.6297], ["Cl", "8f", 0.1704, 0.4537, 0.9429]], "relaxed_in": "r²SCAN+U+rVV10 (U = 2.5 eV on Fe)", "before_relaxation": {"source": "a calculated one from the Alexandria database", "space_group": "C2/c", "cell": {"a": 9.374, "b": 11.126, "c": 8.799, "beta": 111.28}, "sites": [["Na", "4e", 0, 0.3116, 0.25], ["Li", "4a", 0, 0, 0], ["Fe", "4e", 0, 0.6513, 0.25], ["Cl", "4e", 0, 0.0715, 0.25], ["Cl", "8f", 0.1077, 0.2346, 0.6156], ["Cl", "8f", 0.1701, 0.4685, 0.9233]]}}, "notes_on_the_results": {"notes": ["Through its 7 Cl, Na shares edges with 2 Na, 4 Li and 1 Fe, and corners with 4 Fe. Through its 6 Cl, Li shares edges with 4 Na, and corners with 2 Li (Li–Cl–Li 137°) and 4 Fe. Through its 4 Cl, Fe shares an edge with 1 Na, and corners with 4 Na and 4 Li.", "Occupations of the d shells' natural orbitals, out of 1 for each spin, with U = 2.5 eV on Fe: Fe, majority 1.00 × 5 and minority 0.26, 0.24 × 2, 0.12 × 2."]}, "run_times": {"relaxation_and_ground_state": ["The learned potential PET-OMat, first guess at the structure, which DFT may not use (16 atoms): 15 s on 4 vCPUs (AMD EPYC).", "r²SCAN+U+rVV10 single point, 8 runs (16 atoms): from 11 s (18 k-points, light settings) to 22 s (18 k-points, spin-polarised, light settings) on 4 vCPUs (Intel Xeon), summing to 2.3 min.", "r²SCAN+U+rVV10 single point, 17 runs (spin-polarised): from 9 s (32 atoms, 12 k-points, light settings) to 34 s (32 atoms, 48 k-points) on 16 vCPUs, summing to 4.9 min.", "r²SCAN+U+rVV10 relaxation, 2 runs (16 atoms, spin-polarised): 8 s (30 k-points, 2 steps) and 22 s (24 k-points, 8 steps) on 16 vCPUs (Intel Xeon).", "r²SCAN+U+rVV10 single point with band energies, 3 runs (32 atoms, 48 k-points, spin-polarised): from 42 s (bands at 9 k-points) to 2.0 min (bands at 62 k-points) on 16 vCPUs (Intel Xeon), summing to 3.6 min.", "Together these used 2.6 vCPU-hours."]}}